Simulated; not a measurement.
{"formula": "BiAlTe3", "space_group": "P2_1/m", "property": "infrared spectrum", "method": {"name": "r²SCAN+rVV10, from the harmonic vibrations at Γ and the Born charges, with the response to a field in r²SCAN", "program": "dft", "known_error": "In our tests of r²SCAN on 200 measured infrared and Raman lines of 41 crystals, half of the frequencies were within 1.6% and nine in ten within 7%, soft ones worst, but no intensity was compared with a measurement."}, "notes": ["By symmetry, the optical modes are 10Ag + 5Bg, seen in Raman spectra alone; and 4Au + 8Bu, seen in infrared spectra alone.", "Only a few kinds of bond are examined in naming a mode's motion, so it may also stretch others.", "The lines are at their harmonic, transverse frequencies. Stability away from Γ wasn't calculated. Intensities are areas, averaged over directions and for a mole of the formula as it's written. A relative one has the largest as 100, and is null where symmetry forbids the line. Brackets give the direction of the field that is absorbed. Only the main shares of the kinetic energy are given.", "The remaining notes are on the crystal's structure and ground state.", "The ground state's two gaps alone don't show whether spin–orbit coupling has inverted the bands.", "Without spin–orbit coupling, the gap in r²SCAN+rVV10 of a compound of Pb, Bi or Po can be far wider than the real one, as it is in PbTe and Bi₂Te₃.", "With spin–orbit coupling a gap in r²SCAN+rVV10 is usually too narrow, unless the bands are inverted, so it needn't be nearer the real one than the gap without."], "caution": "Some of these results are doubtful; see the notes after them.", "structure": {"cell": {"a": 8.189, "b": 4.144, "c": 10.801, "beta": 91.36}, "sites": [["Bi", "2e", 0.2114, 0.25, 0.0672], ["Al", "2e", 0.4517, 0.25, 0.6162], ["Te", "2e", 0.0098, 0.25, 0.8193], ["Te", "2e", 0.5026, 0.25, 0.8487], ["Te", "2e", 0.7193, 0.25, 0.4773]], "relaxed_in": "r²SCAN+rVV10", "starting_structure": "a calculated one from the Alexandria database"}, "values": {"infrared_active_lines": 12, "strongest_line_cm-1": 352, "its_intensity_km_per_mol": 366, "total_intensity_km_per_mol": 1426, "highest_polar_longitudinal_frequency_cm-1": 374, "lines": [{"frequency_cm-1": 23, "symmetry": "Bu (⊥ b)", "relative_intensity": 11, "raman_active": false, "kinetic_energy": "Te 63%, Bi 27%"}, {"frequency_cm-1": 24, "symmetry": "Au (∥ b)", "relative_intensity": 0, "raman_active": false, "kinetic_energy": "Te 71%, Bi 17%"}, {"frequency_cm-1": 28, "symmetry": "Bg", "relative_intensity": null, "raman_active": true, "kinetic_energy": "Te 57%, Bi 43%"}, {"frequency_cm-1": 36, "symmetry": "Ag", "relative_intensity": null, "raman_active": true, "kinetic_energy": "Bi 52%, Te 46%"}, {"frequency_cm-1": 47, "symmetry": "Bu (⊥ b)", "relative_intensity": 0, "raman_active": false, "kinetic_energy": "Te 77%, Bi 18%"}, {"frequency_cm-1": 48, "symmetry": "Ag", "relative_intensity": null, "raman_active": true, "kinetic_energy": "Te 72%, Bi 23%"}, {"frequency_cm-1": 63, "symmetry": "Au (∥ b)", "relative_intensity": 3, "raman_active": false, "kinetic_energy": "Te 94%"}, {"frequency_cm-1": 66, "symmetry": "Bg", "relative_intensity": null, "raman_active": true, "kinetic_energy": "Te 80%, Bi 15%"}, {"frequency_cm-1": 74, "symmetry": "Ag", "relative_intensity": null, "raman_active": true, "kinetic_energy": "Te 57%, Bi 40%"}, {"frequency_cm-1": 75, "symmetry": "Bg", "relative_intensity": null, "raman_active": true, "kinetic_energy": "Te 90%"}, {"frequency_cm-1": 87, "symmetry": "Bu (⊥ b)", "relative_intensity": 79, "raman_active": false, "kinetic_energy": "Te 63%, Bi 37%"}, {"frequency_cm-1": 90, "symmetry": "Ag", "relative_intensity": null, "raman_active": true, "kinetic_energy": "Te 79%, Bi 21%"}, {"frequency_cm-1": 93, "symmetry": "Ag", "relative_intensity": null, "raman_active": true, "kinetic_energy": "Te 93%"}, {"frequency_cm-1": 96, "symmetry": "Bg", "relative_intensity": null, "raman_active": true, "kinetic_energy": "Te 60%, Bi 40%"}, {"frequency_cm-1": 102, "symmetry": "Au (∥ b)", "relative_intensity": 35, "raman_active": false, "kinetic_energy": "Te 57%, Bi 43%"}, {"frequency_cm-1": 111, "symmetry": "Bu (⊥ b)", "relative_intensity": 2, "raman_active": false, "kinetic_energy": "Te 92%"}, {"frequency_cm-1": 113, "symmetry": "Ag", "relative_intensity": null, "raman_active": true, "kinetic_energy": "Te 80%, Bi 16%"}, {"frequency_cm-1": 124, "symmetry": "Bu (⊥ b)", "relative_intensity": 13, "raman_active": false, "kinetic_energy": "Te 92%"}, {"frequency_cm-1": 138, "symmetry": "Bu (⊥ b)", "relative_intensity": 7, "raman_active": false, "kinetic_energy": "Te 64%, Bi 35%"}, {"frequency_cm-1": 139, "symmetry": "Ag", "relative_intensity": null, "raman_active": true, "kinetic_energy": "Te 56%, Bi 44%"}, {"frequency_cm-1": 145, "symmetry": "Ag", "relative_intensity": null, "raman_active": true, "kinetic_energy": "Te 98%"}, {"frequency_cm-1": 237, "symmetry": "Ag", "relative_intensity": null, "raman_active": true, "kinetic_energy": "Al 90%", "motion": "stretches Al–Te"}, {"frequency_cm-1": 239, "symmetry": "Au (∥ b)", "relative_intensity": 62, "raman_active": false, "kinetic_energy": "Al 83%, Te 17%", "motion": "stretches Al–Te"}, {"frequency_cm-1": 241, "symmetry": "Bg", "relative_intensity": null, "raman_active": true, "kinetic_energy": "Al 88%", "motion": "stretches Al–Te"}, {"frequency_cm-1": 308, "symmetry": "Bu (⊥ b)", "relative_intensity": 76, "raman_active": false, "kinetic_energy": "Al 85%", "motion": "stretches Al–Te"}, {"frequency_cm-1": 352, "symmetry": "Bu (⊥ b)", "relative_intensity": 100, "raman_active": false, "kinetic_energy": "Al 89%", "motion": "stretches Al–Te"}, {"frequency_cm-1": 393, "symmetry": "Ag", "relative_intensity": null, "raman_active": true, "kinetic_energy": "Al 92%", "motion": "stretches Al–Te"}]}, "ground_state": {"method": "r²SCAN+rVV10", "program": "dft", "energy_above_hull_meV_per_atom": 99, "magnetic_order": "none"}, "notes_on_the_results": {"notes": ["The Born charges, as means over directions and each element's atoms, are 4.09 for Bi, 2.20 for Al and −2.10 for Te. A line's dipole needn't follow from the mean Born charges, since their principal values run from 1.30 to 6.82 for Bi, from 0.50 to 3.87 for Al and from −3.74 to −0.69 for Te.", "Spin–orbit coupling more than halves the gap in r²SCAN+rVV10, so these values, which leave it out, may be far off."]}, "run_times": {"this_property": ["r²SCAN+rVV10 finite-difference Γ-point phonons with their ground state, 2 runs (10 atoms): 4.8 min (120 k-points) and 14 min (400 k-points) on 16 vCPUs (Intel Xeon).", "r²SCAN DFPT permittivity and Born charges with their ground state (10 atoms, 120 k-points, further k-points of its own for the field's response): 99 s on 16 vCPUs (AMD EPYC).", "Together these used 5.5 vCPU-hours."]}}